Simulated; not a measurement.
{"formula": "Ca2CuO3", "space_group": "Immm", "property": "the elastic constants, and the bulk, shear and Young's moduli, in a hybrid", "method": {"name": "small strains in a hybrid, starting from the crystal as relaxed in B3LYP", "program": "dft", "run_in": "B3LYP", "as_run": ["There are no elastic constants in B3LYP. No k-mesh that a hybrid can take was found to suit all the strained cells."], "in_general": "The crystal is strained slightly along each independent direction, in the hybrid that relaxed it and its own magnetic order. Each cell's atoms are relaxed on a coarse k-mesh, and r²SCAN's change of stress on a fine one corrects for that, except in a magnetic or correlated insulator, or where a strain nearly closes r²SCAN's gap. The moduli are Hill's means at 0 K. The DFT code relaxes the crystal and each strained cell's atoms, and gives the stresses. Our own scripts combine them and fit the constants."}, "structure": {"cell": {"a": 3.292, "b": 3.802, "c": 12.299}, "sites": [["Ca", "4i", 0, 0, 0.3492], ["Cu", "2a", 0, 0, 0], ["O", "2d", 0.5, 0, 0.5], ["O", "4i", 0, 0, 0.1607]], "relaxed_in": "B3LYP", "starting_structure": "a measured one from the Crystallography Open Database"}, "values": {"bulk_modulus_in_GPa": null, "shear_modulus_in_GPa": null, "Young's_modulus_in_GPa": null}, "notes_on_the_results": {"notes": ["There are no elastic constants in B3LYP. No k-mesh that a hybrid can take was found to suit all the strained cells."]}}